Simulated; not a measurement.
{"formula": "RhCuAl2", "space_group": "Cmme", "property": "electric field gradients and quadrupole couplings", "method": {"name": "r²SCAN", "program": "dft", "known_error": "In our tests on 74 crystals, 83 quadrupole couplings of various elements lay typically 10% from the measured ones, and within 25% four times in five, though small ones can be far off."}, "notes": ["The gradients are for atoms at rest. Vzz is the tensor's principal value of largest size. A coupling is the size of eQVzz/h, for the isotope's tabulated quadrupole moment Q (Stone, IAEA, INDC(NDS)-0833, 2021). A site's number counts its element's sites in the structure's order."], "caution": "Some of these results are doubtful; see the notes after them.", "values": {"sites": {"Rh": {"Vzz_1e21_V_per_m2": -0.87, "asymmetry": 0.14}, "Cu": {"Vzz_1e21_V_per_m2": 2.09, "asymmetry": 0.86, "Vzz_axis": "along c (towards a neighbouring Al)", "isotope": "63Cu", "quadrupole_coupling_size_MHz": 11.1, "highest_NQR_line_MHz": 6.2}, "Al1": {"Vzz_1e21_V_per_m2": -2.19, "asymmetry": 0.52, "isotope": "27Al", "quadrupole_coupling_size_MHz": 7.75, "highest_NQR_line_MHz": 2.22}, "Al2": {"Vzz_1e21_V_per_m2": 1.76, "asymmetry": 0.64, "isotope": "27Al", "quadrupole_coupling_size_MHz": 6.24, "highest_NQR_line_MHz": 1.75}}}, "structure": {"cell": {"a": 5.076, "b": 8.07, "c": 5.146}, "sites": [["Rh", "4g", 0, 0.25, 0.3218], ["Cu", "4a", 0.25, 0, 0], ["Al", "4b", 0.25, 0, 0.5], ["Al", "4g", 0, 0.25, 0.8261]], "relaxed_in": "r²SCAN", "starting_structure": "a calculated one, made by putting other elements into a structure from the Materials Project or the Crystallography Open Database and relaxing it with the learned potential PET-OMat"}, "ground_state": {"method": "r²SCAN", "program": "dft", "energy_above_hull_meV_per_atom": 0, "magnetic_order": "none"}, "notes_on_the_results": {"notes": ["By Löwdin's projections, Cu's d orbitals hold 9.72 electrons, and dxy + dx²−y² − (dxz + dyz)/2 − dz² is +0.01, with z along the axis of Vzz. These counts move charge from anions to cations, so they compare only between sites with like neighbours, and to about 0.03 electron. A positive imbalance makes Vzz more positive, but uneven p orbitals, which aren't counted, often outweigh it.", "At Rh, Al1 and Al2, a coarser mesh of k-points may change the gradient by up to a quarter, or by 0.04 × 10²¹ V/m² where it is small.", "Where the asymmetry is near 1, Vzz's sign and axis say little."]}, "run_times": {"this_property": ["r²SCAN single point with electric field gradients, 2 runs (8 atoms): 11 s (1,792 k-points) and 20 s (4,212 k-points) on 16 vCPUs (AMD EPYC).", "r²SCAN single point (8 atoms, 896 k-points): 21 s on 4 vCPUs (AMD EPYC).", "Together these used 9.7 vCPU-minutes."]}}